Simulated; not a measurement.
{"molecule": "IrBr4", "what": "The cross section and rate for the ionisation of iridium tetrabromide by electrons, with its polarisability, in the gas", "formula": "Br4Ir", "about": "Each species is calculated as one molecule in vacuum, in its lowest form found. Molecules are chosen to fill series, and some have never been made.", "series": ["The ions of MBr4, in the gas", "The ions of IrX4, in the gas", "The ions of IrCl₄₋ₙBrₙ, in the gas", "The ions of IrBrₙ, in the gas"], "method": {"structure": "The lowest form found of the neutral, a doublet, from starts that the learned potential OrbMol-v2 proposed. It was relaxed in ωB97X-D3(BJ), in PySCF.", "cross_section": "The binary-encounter-Bethe (BEB) model of Kim and Rudd (Phys. Rev. A 50, 3954), a formula with no fitted constant, on the binding and kinetic energies of Hartree–Fock orbitals from PySCF 2.15.1. Those are in def2-TZVP. The level with the largest share (86%) of the orbital that ωB97X-D3(BJ)'s ion lacks is moved to ωB97M-V's vertical ionisation energy, as is any that lies above that, and the others keep Hartree–Fock's energies, which are often too deep. The rates depend strongly on those levels, so they're rougher than the peak. It's the total over all the ions that a collision gives, but leaves out excitation followed by autoionisation. Orbitals of like energies are listed together. Atoms beyond Ne have that basis uncontracted, and SBKJC core potentials, after Huo and Kim (Chem. Phys. Lett. 319, 576). Ionisation from those cores is left out.", "on_G₀W₀'s_levels": "The same sum, on ωB97X-D3(BJ)'s orbitals in that basis, with their binding energies from PySCF's G₀W₀ (density-fitted, by analytic continuation), and with no level moved. Each estimates a band of the photoelectron spectrum, without spin–orbit coupling, though beyond about 20 eV a real band often breaks up into satellites. Levels that DFT puts deeper than 40 eV only keep DFT's energies, and are marked so. A level's make-up is Löwdin's, in the free atoms' orbitals. Each spin has levels of its own, which only roughly stand for the ion's multiplets.", "dipole_and_polarisability": "ωB97M-V without its VV10 term, in PySCF, with all electrons in x2c-TZVPPall and diffuse functions. The polarisability is the electronic part alone, from the dipole in small static fields."}, "checks_against_measurements": ["On 1 measured peak cross section of a transition metal's compound, BEB on Hartree–Fock's levels is off by 0.30 Å² (2.0%), but that is too few to judge. BEB on G₀W₀'s levels is off by 9.7%.", "The rates, and the cross sections away from the peak, aren't checked.", "On 23 measured first photoelectron bands of transition metals' compounds (mostly closed shells), G₀W₀ is off by a mean of 0.25 eV (2.6%) and at most 0.7 eV, which passes the limit of 5% that was set beforehand. Their deeper levels aren't checked.", "On 16 measured polarisabilities (of hydrides, halides, three metallocenes and OsO4), ωB97M-V is off by a mean of 0.31 Å³ (3.6%), which passes the limit of 6% that was set beforehand, as do its trends. It had no case like this one, so this counts as unchecked."], "doubts": ["Some of these results are doubtful; see the notes after them."], "vertical_ionisation_energy_eV": {"ωB97M-V": 9.19, "PBE0-D3(BJ)": 8.91, "r²SCAN-D4": 8.65, "B2GP-PLYP-D3(BJ)": 8.7, "CCSD(T)": 8.9}, "Hartree–Fock_orbitals_[binding_eV,kinetic_eV,electrons]": [[10.6, 32.2, 1, "moved to the ionisation energy"], [10.9, 30.9, 2], [11.1, 33.9, 1], [11.4, 30.9, 1], [11.5, 20.0, 4], [11.7, 18.9, 2], [12.8, 17.3, 4], [13.3, 18.3, 2], [13.9, 24.7, 1], [14.8, 22.2, 1], [14.9, 29.9, 2], [15.1, 19.8, 1], [15.6, 34.8, 2], [16.0, 48.6, 1], [16.5, 50.7, 1], [17.0, 41.6, 1], [17.4, 49.2, 2], [28.5, 14.8, 6], [29.2, 13.1, 2], [69.5, 60.7, 3], [71.7, 60.4, 3], [118.2, 45.9, 2]], "BEB_cross_section_Å²": {"10 eV": 0.0653, "12 eV": 0.585, "15 eV": 3.13, "20 eV": 8.04, "30 eV": 14.1, "50 eV": 18.7, "70 eV": 19.3, "100 eV": 18.4, "200 eV": 14.2, "500 eV": 8.14, "1000 eV": 4.89}, "its_peak": {"eV": 66, "Å²": 19.3}, "BEB_rate_coefficient_for_Maxwellian_electrons_m³_per_s": {"kT = 2 eV": {"value": 4.6e-16, "with_the_methods'_highest_and_lowest_ionisation_energies": [4.6e-16, 5e-16]}, "kT = 3 eV": {"value": 4.1e-15, "with_the_methods'_highest_and_lowest_ionisation_energies": [4.1e-15, 4.3e-15]}, "kT = 5 eV": {"value": 2.8e-14, "with_the_methods'_highest_and_lowest_ionisation_energies": [2.8e-14, 2.8e-14]}, "kT = 10 eV": {"value": 1.4e-13, "with_the_methods'_highest_and_lowest_ionisation_energies": [1.4e-13, 1.4e-13]}}, "on_G₀W₀'s_levels": {"G₀W₀_levels_[binding_eV,kinetic_eV,electrons,make-up]": [[9.2, 38.2, 2, "66% Br 4p, 32% Ir 5d"], [9.4, 38.0, 2, "68% Br 4p, 32% Ir 5d"], [9.8, 38.1, 1, "66% Br 4p, 33% Ir 5d"], [10.6, 20.1, 4, "100% Br 4p"], [10.9, 19.2, 2, "100% Br 4p"], [11.8, 17.5, 4, "98% Br 4p"], [12.3, 17.9, 2, "96% Br 4p"], [12.8, 30.4, 1, "64% Br 4p, 33% Ir 5d"], [12.9, 40.8, 2, "68% Ir 5d, 32% Br 4p"], [13.2, 24.8, 1, "60% Br 4p, 21% Ir 5d"], [13.6, 24.8, 1, "62% Br 4p, 20% Ir 5d"], [13.7, 42.4, 1, "64% Ir 5d, 33% Br 4p"], [13.8, 34.3, 4, "50% Br 4p, 46% Ir 5d"], [14.3, 32.5, 2, "47% Br 4p, 44% Ir 5d"], [24.3, 15.0, 6, "95% Br 4s"], [24.8, 13.3, 2, "83% Br 4s"], [62.5, 60.8, 6, "99% Ir 5p", "DFT's"], [105.8, 46.8, 2, "98% Ir 5s", "DFT's"]], "BEB_cross_section_Å²": {"10 eV": 0.215, "12 eV": 1.56, "15 eV": 5.34, "20 eV": 11.2, "30 eV": 18.2, "50 eV": 22.9, "70 eV": 23.2, "100 eV": 21.9, "200 eV": 16.6, "500 eV": 9.42, "1000 eV": 5.63}, "its_peak": {"eV": 62, "Å²": 23.3}, "BEB_rate_coefficient_for_Maxwellian_electrons_m³_per_s": {"kT = 2 eV": 8.7e-16, "kT = 3 eV": 6.7e-15, "kT = 5 eV": 4e-14, "kT = 10 eV": 1.9e-13}, "agreement": "Its first level, at 9.10 eV, is 2% below ωB97M-V's vertical ionisation energy without its spin–orbit shift. Its peak is 21% above that on Hartree–Fock's levels, and its rate at kT = 3 eV is 65% above theirs."}, "in_ωB97M-V": {"dipole_moment_D": 0.0, "mean_polarisability_Å³": 20.9}, "atoms_in_ωB97X-D3(BJ)_Å": "Ir 0.000 0.000 0.000; Br 0.596 -2.250 -0.156; Br 0.213 0.322 -2.300; Br 1.229 1.372 1.431; Br -2.019 0.555 1.027", "notes_on_the_results": {"doubts": ["The methods disagree on the spin of IrBr4: the quartet is lower in r²SCAN-D4, by up to 0.08 eV. The relaxed IrBr4 is taken as the doublet in every method.", "In ωB97M-V, IrBr4⁺ at the neutral's structure is a mixture of spins (⟨S²⟩ is 0.22, against 0.00 for a pure singlet), and no energy is corrected for that."]}, "run_times": ["ωB97X-D3(BJ) relaxations of a neutral species, with its vibrations, and its single points in four functionals and with spin–orbit coupling, and its ions at that structure, its Hartree–Fock orbitals and its dipole in small fields, in PySCF (5 atoms): 3,230 s on 8 vCPUs (AMD EPYC).", "ωB97X-D3(BJ) single points of a neutral and its cation, with the neutral's Hartree–Fock orbitals and G0W0 levels, in PySCF (5 atoms): 303 s on 8 vCPUs (Intel Xeon)."]}